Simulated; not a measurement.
{"formula": "Hf3TiO8", "space_group": "P-1", "property": "spin–orbit splittings at the band edges", "method": {"name": "r²SCAN with spin–orbit coupling", "program": "dft", "known_error": "In our tests on 11 semiconductors with no atom heavier than tellurium, r²SCAN's split-off energies were typically 5% under the measured ones (in Carrier and Wei, arXiv:cond-mat/0403409), while its gaps are usually too narrow, and its spin splittings have had only one test against measurement (Sakano et al., arXiv:1205.3005)."}, "notes": ["The bands, and so the gap, were made self-consistent with spin–orbit coupling, with no atom moved.", "The crystal has an inversion, which with time reversal keeps every level twofold, so no band's spins are split.", "Coordinates of k are in the reciprocal axes of the conventional cell.", "The remaining notes are on the crystal's structure and ground state.", "In a wide-gap oxide of Ti, V, Nb, Ta, Mo or W, the gap in r²SCAN is typically 0 to 15% below the measured edge of absorption, by our tests."], "structure": {"cell": {"a": 5.044, "b": 5.26, "c": 10.203, "alpha": 90.66, "beta": 90.83, "gamma": 99.17}, "sites": [["Hf", "2i", 0.2154, 0.2859, 0.4804], ["Hf", "2i", 0.2183, 0.2916, 0.9786], ["Hf", "2i", 0.2201, 0.794, 0.7704], ["Ti", "2i", 0.2484, 0.7938, 0.2731], ["O", "2i", 0.0391, 0.0346, 0.6243], ["O", "2i", 0.0505, 0.0217, 0.1219], ["O", "2i", 0.0613, 0.533, 0.6248], ["O", "2i", 0.0633, 0.5293, 0.1342], ["O", "2i", 0.4273, 0.6471, 0.407], ["O", "2i", 0.426, 0.6567, 0.9168], ["O", "2i", 0.4337, 0.137, 0.3383], ["O", "2i", 0.4449, 0.16, 0.8323]], "relaxed_in": "r²SCAN", "starting_structure": "an ordered model of a disordered alloy, made by putting other elements into a structure from the Materials Project or the Crystallography Open Database and relaxing it with the learned potential PET-OMat"}, "values": {"r²SCAN_gap_without_the_coupling_eV": 3.32, "r²SCAN_gap_with_the_coupling_eV": 3.32, "valence_top_at": "Γ", "conduction_bottom_at": "near k = (0.12, 0.33, −0.38)", "valence_spin_splitting_meV": 0, "valence_spin_splitting_coefficient_α_eV_Å": 0, "conduction_spin_splitting_meV": 0, "conduction_spin_splitting_coefficient_α_eV_Å": 0}, "ground_state": {"method": "r²SCAN", "program": "dft", "energy_above_hull_meV_per_atom": 27, "magnetic_order": "none"}, "notes_on_the_results": {"notes": ["Without the coupling, neither edge is a threefold level that lies clear of the other bands, so no split-off energy is given."]}, "run_times": {"this_property": ["r²SCAN+SOC single point with band energies (24 atoms, 40 k-points, with a search for the band edges over many further k-points): 37 s on 16 vCPUs (AMD EPYC)."]}}